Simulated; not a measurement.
{"series": "Rh(CH2CHCHCH2)(Cp)* + O* → Rh(CH2CHCCH2)(Cp)* + OH* (Cp is cyclopentadienyl, C5H5), on the clean faces of conductors", "what_changes": "the face", "about": "These values are gathered from the members' own records, and the series may have further members that aren't given here. A pair of members is compared in the methods that have both. The methods disagree on it if two put it in opposite orders, each by more than any stated margin, and it's otherwise too close to tell if one is within that margin. Signs are counted likewise. A percentage is null where the mean size is within the margin. Agreement between methods doesn't show that they're right.", "quantities": [{"quantity": "the reaction's energy, in eV", "methods_and_checks": ["Plane-wave PAW DFT. rev-vdW-DF2 made the structures and vibrations, from starts that learned potentials proposed, and r²SCAN+rVV10, optB88-vdW and RPBE are single points on those structures. optB88-vdW is close kin to rev-vdW-DF2, so their agreement shows little, and RPBE has no dispersion, so it binds large fragments too weakly. A star marks what is adsorbed. Each fragment is alone in its cell on a clean face, where a film that grows is crowded and rough. Energies are electronic, with no zero-point energy unless they say so. Against 9 binding energies of H, O and small molecules on Ru, Rh and Ir, derived from measurements, the mean absolute error was 0.33 eV (29% of the mean size) in rev-vdW-DF2, 0.49 (43%) in r²SCAN+rVV10, 0.33 (29%) in optB88-vdW and 0.29 (25%) in RPBE. In rev-vdW-DF2, all of them were too strong. RPBE's error is mostly that of NH₃ and two alkanes, which it binds too weakly or not at all. In rev-vdW-DF2, 7 differences between them of over 0.2 eV (0.61 on average) were 25% off, and 100% had the right sign. So rev-vdW-DF2 missed our pass mark (0.2 eV and 25%, with differences under 50% off and 85% right in sign). Trends between faces are barely tested. No measured case had a halogen, a precursor or a large ligand, or was on Mo or a compound. In all 26 whole reactions that were checked against tabulated enthalpies (of metal halides, carbonyls and RuO₄), all four methods put the way from the gaseous precursor to the film too far uphill, by a mean 1.6 to 1.9 eV a molecule (47% to 57% of the mean size). Their spread doesn't show this error, and how it's shared among the steps is unknown."], "members": [{"member": "Rh(111)", "note": "Rh(CH2CHCHCH2)(Cp)* has a ring that lies on the slab, and holds its Rh by only one carbon, so it's well on the way to splitting.", "rev-vdW-DF2": -0.34, "r²SCAN+rVV10": -0.35, "optB88-vdW": -0.33, "RPBE": -0.32}, {"member": "Rh(211)", "rev-vdW-DF2": -0.88, "r²SCAN+rVV10": -0.97, "optB88-vdW": -0.76, "RPBE": -0.84}], "agreement": {"margin": 0.05, "all methods but RPBE": {"on_each_member's_sign": {"agree": 2, "disagree": 0}, "on_each_pair's_order": {"agree": 1, "disagree": 0}}, "all methods": {"on_each_member's_sign": {"agree": 2, "disagree": 0}, "on_each_pair's_order": {"agree": 1, "disagree": 0}}, "r²SCAN+rVV10 against rev-vdW-DF2": {"on_each_member's_sign": {"agree": 2, "disagree": 0}, "on_each_pair's_order": {"agree": 1, "disagree": 0}, "mean_difference": -0.05, "mean_absolute_difference_as_percent_of_the_mean_size": 8.2, "mean_absolute_difference_in_changes_between_members_as_percent_of_their_mean_size": 14.8}, "optB88-vdW against rev-vdW-DF2": {"on_each_member's_sign": {"agree": 2, "disagree": 0}, "on_each_pair's_order": {"agree": 1, "disagree": 0}, "mean_difference": 0.065, "mean_absolute_difference_as_percent_of_the_mean_size": 10.7, "mean_absolute_difference_in_changes_between_members_as_percent_of_their_mean_size": 20.4}, "RPBE against rev-vdW-DF2": {"on_each_member's_sign": {"agree": 2, "disagree": 0}, "on_each_pair's_order": {"agree": 1, "disagree": 0}, "mean_difference": 0.03, "mean_absolute_difference_as_percent_of_the_mean_size": 4.9, "mean_absolute_difference_in_changes_between_members_as_percent_of_their_mean_size": 3.7}}}, {"quantity": "the barrier, as the rise from the reactants to the highest of them, the top and the products, in eV", "methods_and_checks": ["Plane-wave PAW DFT. rev-vdW-DF2 made the structures and vibrations, from starts that learned potentials proposed, and r²SCAN+rVV10, optB88-vdW and RPBE are single points on those structures. optB88-vdW is close kin to rev-vdW-DF2, so their agreement shows little, and RPBE has no dispersion, so it binds large fragments too weakly. A star marks what is adsorbed. Each fragment is alone in its cell on a clean face, where a film that grows is crowded and rough. Energies are electronic, with no zero-point energy unless they say so. Against 15 barriers of small molecules on Ru, Rh, Ir and NiAl, derived from measurements (three are those of functionals that match molecular beams, one of them RPBE), the mean absolute error was 0.41 eV (46% of the mean size) in rev-vdW-DF2, 0.50 (55%) in r²SCAN+rVV10, 0.35 (39%) in optB88-vdW and 0.16 (18%) in RPBE. On average rev-vdW-DF2 put the 7 from the gas 0.56 eV (77%) too low, the 5 splittings on the surface 0.29 eV (31%) too low and the 3 recombinations 0.28 eV (22%) too high. In rev-vdW-DF2, 29 differences between them of over 0.2 eV (0.87 on average) were 58% off, and 86% had the right sign. So rev-vdW-DF2 missed our pass mark (0.2 eV and 25%, with differences under 50% off and 85% right in sign). RPBE met it. Trends between faces are barely tested. No measured case had a halogen, a precursor or a large ligand, or was on Mo or a silicide. In all 26 whole reactions that were checked against tabulated enthalpies (of metal halides, carbonyls and RuO₄), all four methods put the way from the gaseous precursor to the film too far uphill, by a mean 1.6 to 1.9 eV a molecule (47% to 57% of the mean size). Their spread doesn't show this error, and how it's shared among the steps is unknown."], "members": [{"member": "Rh(111)", "note": "Rh(CH2CHCHCH2)(Cp)* has a ring that lies on the slab, and holds its Rh by only one carbon, so it's well on the way to splitting.", "rev-vdW-DF2": 1.57, "r²SCAN+rVV10": 1.71, "optB88-vdW": 1.59, "RPBE": 1.78}, {"member": "Rh(211)", "rev-vdW-DF2": 1.23, "r²SCAN+rVV10": 1.28, "optB88-vdW": 1.33, "RPBE": 1.44}], "agreement": {"margin": 0.05, "all methods but RPBE": {"on_each_member's_sign": {"agree": 2, "disagree": 0}, "on_each_pair's_order": {"agree": 1, "disagree": 0}}, "all methods": {"on_each_member's_sign": {"agree": 2, "disagree": 0}, "on_each_pair's_order": {"agree": 1, "disagree": 0}}, "r²SCAN+rVV10 against rev-vdW-DF2": {"on_each_member's_sign": {"agree": 2, "disagree": 0}, "on_each_pair's_order": {"agree": 1, "disagree": 0}, "mean_difference": 0.095, "mean_absolute_difference_as_percent_of_the_mean_size": 6.8, "mean_absolute_difference_in_changes_between_members_as_percent_of_their_mean_size": 26.5}, "optB88-vdW against rev-vdW-DF2": {"on_each_member's_sign": {"agree": 2, "disagree": 0}, "on_each_pair's_order": {"agree": 1, "disagree": 0}, "mean_difference": 0.06, "mean_absolute_difference_as_percent_of_the_mean_size": 4.3, "mean_absolute_difference_in_changes_between_members_as_percent_of_their_mean_size": 23.5}, "RPBE against rev-vdW-DF2": {"on_each_member's_sign": {"agree": 2, "disagree": 0}, "on_each_pair's_order": {"agree": 1, "disagree": 0}, "mean_difference": 0.21, "mean_absolute_difference_as_percent_of_the_mean_size": 15.0, "mean_absolute_difference_in_changes_between_members_as_percent_of_their_mean_size": 0.0}}}]}